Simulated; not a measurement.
{"formula": "C30H22Co2N4O10", "space_group": "P-1", "property": "magnetic ground state among collinear orders", "method": {"name": "r²SCAN+rVV10", "program": "dft", "known_error": "On insulators without a U in our tests, it told rightly whether a magnet has a net moment or is an antiferromagnet in 124 of 135, missed measured ordered moments by 0.4 μB on average, and gave an order to 9 of 22 that really have none. Its competing phases and elements may have used any of our builds. Put on one zero, their energies agreed within 0.13 meV per atom in nine of ten, but about one magnetic run in fifty ended in another state."}, "notes": ["The formula unit of a net moment is CoC₁₅O₅N₂H₁₁.", "The moments are spins alone, and a site's is that within a sphere whose radius is about 0.4 of its atom's shortest bond.", "A label such as N2 counts that element's sites, in the structure's order.", "Without a U, the gap in r²SCAN+rVV10 of a compound with moments on an open d shell can be several times too narrow."], "caution": "Some of these results are doubtful; see the notes after them.", "structure": {"cell": {"a": 7.986, "b": 9.101, "c": 9.888, "alpha": 112.6, "beta": 101.67, "gamma": 104.07}, "sites": [["N", "2i", 0.0655, 0.3327, 0.2206], ["N", "2i", 0.3078, 0.6489, 0.1438], ["H", "2i", 0.0346, 0.5369, 0.3847], ["H", "2i", 0.1264, 0.1342, 0.0757], ["H", "2i", 0.1538, 0.7939, 0.4752], ["H", "2i", 0.2522, 0.5539, 0.6071], ["H", "2i", 0.3429, 0.1255, 0.2839], ["H", "2i", 0.3436, 0.8487, 0.8735], ["H", "2i", 0.2994, 0.8726, 0.2996], ["H", "2i", 0.3444, 0.4275, 0.0098], ["H", "2i", 0.4355, 0.5686, 0.7811], ["H", "2i", 0.4718, 0.8264, 0.0128], ["H", "2i", 0.4962, 0.1136, 0.4711], ["Co", "2i", 0.121, 0.6543, 0.9541], ["C", "2i", 0.0351, 0.1311, 0.6484], ["C", "2i", 0.0471, 0.2694, 0.7987], ["C", "2i", 0.0833, 0.8829, 0.4841], ["C", "2i", 0.1047, 0.447, 0.368], ["C", "2i", 0.1216, 0.0119, 0.632], ["C", "2i", 0.1529, 0.2207, 0.1959], ["C", "2i", 0.2269, 0.4542, 0.4929], ["C", "2i", 0.2641, 0.0208, 0.7635], ["C", "2i", 0.2758, 0.2178, 0.3151], ["C", "2i", 0.315, 0.3358, 0.4693], ["C", "2i", 0.3595, 0.7758, 0.2877], ["C", "2i", 0.3848, 0.5304, 0.1254], ["C", "2i", 0.4426, 0.3395, 0.6023], ["C", "2i", 0.4905, 0.4673, 0.7535], ["C", "2i", 0.4781, 0.7848, 0.4158], ["O", "2i", 0.0137, 0.773, 0.1084], ["O", "2i", 0.1001, 0.4193, 0.8145], ["O", "2i", 0.3127, 0.8929, 0.7351], ["O", "2i", 0.3282, 0.1552, 0.8897], ["O", "2i", 0.3435, 0.8042, 0.9524]], "relaxed_in": "r²SCAN+rVV10", "starting_structure": "a measured one from the Crystallography Open Database"}, "values": {"magnetic_order": "ferromagnetic", "kind_of_order_is_decided_in_this_method": false, "net_moment_μB_per_formula_unit": 3.0, "magnetisation_T": 0.12, "site_moments_μB": {"N2": 0.03, "Co": 2.51, "O1": 0.04, "O2": 0.04, "O5": 0.03}, "list_of_orders": [{"order": "spins opposed in none of the Co–Co pairs at 3.53 Å, none at 6.81 Å, all at 7.21 Å and none at 7.95 Å", "energy_meV_per_magnetic_atom": -0.2}, {"order": "spins opposed in none of the Co–Co pairs at 3.53 Å, all at 6.81 Å, all at 7.21 Å and all at 7.95 Å", "energy_meV_per_magnetic_atom": -0.2}, {"order": "spins opposed in none of the Co–Co pairs at 3.53 Å, none at 6.81 Å, none at 7.21 Å and all at 7.95 Å", "energy_meV_per_magnetic_atom": -0.2}, {"order": "spins opposed in none of the Co–Co pairs at 3.53 Å, all at 6.81 Å, none at 7.21 Å and none at 7.95 Å", "energy_meV_per_magnetic_atom": -0.2}, {"order": "parallel spins", "energy_meV_per_magnetic_atom": 0}, {"order": "spins opposed in all of the Co–Co pairs at 3.53 Å, all at 6.81 Å, none at 7.21 Å and all at 7.95 Å", "energy_meV_per_magnetic_atom": 1.2}]}, "ground_state": {"method": "r²SCAN+rVV10", "program": "dft", "energy_above_hull_meV_per_atom": 193}, "notes_on_the_results": {"notes": ["By their coarse meshes of k-points, the list's energies can be several meV off.", "Its volume ends 5% smaller than in the measured structure from which it began. The calculation leaves out thermal and zero-point expansion.", "The magnetic order is undecided, since the lowest states are too close to rank with confidence. One of them has opposed spins and no net moment, and the values are for another.", "No state is clearly lower than this one, of those found from 17 collinear starts. The list's distances and energies, per Co, are from rougher runs with fewer k-points, on the structure relaxed from parallel spins. With the full k-points, and relaxed only where that promised a gain, the best other state lies 0.2 meV per Co lower. That is so slight that parallel spins are shown by convention. The gap depends on the order: in r²SCAN+rVV10 and on the same k-points, another state, with opposed spins and no net moment, has a gap that is 0.06 eV wider. In the rougher runs, an opposed order at +1.5 meV per Co has a gap in r²SCAN+rVV10 that is 0.19 eV wider than parallel spins'. The list leaves out further states, from −0.1 up."]}}